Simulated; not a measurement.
{"material": "amorphous Si₁O₀.₈N₀.₈ on 4H-SiC", "family": "amorphous insulators on GaN and silicon carbide", "design": {"channel": "4H-SiC", "host": "Si", "guest": null, "share": 0.4, "nitrogen": 0.5}, "what": "one periodic stack of amorphous Si₁O₀.₈N₀.₈ and 4H-SiC(0001), with two interfaces", "formula": "C120H24N42O41Si166", "method": "Quenched from the melt with the learned potential PET-MAD, and partly relaxed in r²SCAN with the channel's inner planes held. The barriers use this stack's line-up, HSE06 edges for the channel, and dielectric-dependent PBE0 edges for the vibrating glass. The channel is two mirrored halves, whose backs are capped with hydrogen and face each other across a gap.", "check_against_measurements": {"summary": "Barriers for holes were compared with 18 photoemission values from three groups, mostly of simple oxides on GaN. A change of insulator within one group's values was 0.63 eV off, against 1.03 eV for predicting no change, but among the metal oxides alone it was hardly better than predicting no change. Barriers for electrons failed the same check (1.6 eV off, no better than no change), and oxynitrides, the interface's own dipole and the other properties are unchecked.", "properties": {"barrier for holes": {"bar": "missed, with an error in a change of 0.63 eV, where 0.5 was allowed and predicting no change gives 1.03", "least_change_taken_as_resolved": "0.65 eV"}}, "failed": {"barrier for electrons": "an error in a change of 1.63 eV, against a bar of 0.50 and 1.60 for predicting no change"}}, "known_limit": "Against 12 measured cases on GaN and SiC, ten of this method's conduction edges were within about 0.8 eV, as often high as low. MgO's was about 3 eV too low, and that of an oxide of Al and Ti 1.5 eV too high. So a change in the barrier for electrons between insulators was no better than predicting none.", "caveats": ["By our own rule, a cell is partly crystallised if its cations' strongest Bragg peak is over half a perfect crystal's. Glassy ones have 0.15 to 0.4 of it, and some lie between.", "The hybrid's gaps of these glasses can miss those of real films by about 2 eV either way. Silica's is 9.9 eV against a measured 8.9 (Afanas'ev and Stesmans, 2000), and MgO's barriers on GaN are 2.3 eV for holes and 0.1 for electrons, against a measured 1.2 and 2.8 (Supardan and colleagues, 2019)."], "against_photoemission": "This very pair wasn't compared. In the check's SiO₂ on 4H-SiC, the insulator's conduction edge over the channel's valence edge is 0.13 eV above one group's measured value, and the barrier for holes is 0.88 eV above one group's measured value. Nitrogen moves the valence edge, and this design may miss by another amount.", "quench_ps": 13.8, "partly_crystallised": false, "strongest_bragg_peak_of_the_cations": 0.327, "barriers_ev": {"electrons": 2.573, "holes": 0.718}, "r2scan_gap_at_one_k_point_ev": 1.576, "largest_force_left_ev_angstrom": 0.067, "structure_from_learned_potential": {"lattice_angstrom": [[9.228, 5.328, 0.0], [-9.228, 5.328, 0.0], [0.0, 0.0, 46.044]], "sites_fractional": [["Si", 0.9991, 0.4963, 0.5966], ["Si", 0.1633, 0.8307, 0.5944], ["Si", 0.0053, 0.0063, 0.5996], ["Si", 0.1685, 0.3326, 0.5944], ["Si", 0.3291, 0.6642, 0.5939], ["Si", 0.33, 0.1613, 0.5947], ["Si", 0.4967, 0.5013, 0.5941], ["Si", 0.6641, 0.8383, 0.5964], ["Si", 0.4972, 0.9968, 0.5931], ["Si", 0.6621, 0.3311, 0.5948], ["Si", 0.8252, 0.6642, 0.5967], ["Si", 0.8329, 0.1738, 0.5954], ["C", 0.162, 0.6644, 0.5814], ["C", 0.3302, 0.9964, 0.5801], ["C", 0.1652, 0.1646, 0.5819], ["C", 0.3314, 0.4995, 0.5803], ["C", 0.4979, 0.8314, 0.5813], ["C", 0.4961, 0.3324, 0.5815], ["C", 0.6647, 0.6702, 0.5819], ["C", 0.8357, 0.004, 0.5846], ["C", 0.6647, 0.1659, 0.5807], ["C", 0.8319, 0.4996, 0.5832], ["C", 0.9951, 0.8345, 0.584], ["C", 0.0011, 0.334, 0.5814], ["Si", 0.1655, 0.666, 0.5404], ["Si", 0.3327, 0.9993, 0.5398], ["Si", 0.166, 0.1657, 0.5407], ["Si", 0.3328, 0.4997, 0.5399], ["Si", 0.4998, 0.8328, 0.5402], ["Si", 0.499, 0.3329, 0.5405], ["Si", 0.6666, 0.6677, 0.5407], ["Si", 0.8346, 0.0008, 0.5416], ["Si", 0.6666, 0.1668, 0.5401], ["Si", 0.8333, 0.5001, 0.5411], ["Si", 0.9987, 0.8341, 0.5414], ["Si", 0.0002, 0.3338, 0.5405], ["C", 0.1667, 0.5, 0.5269], ["C", 0.3333, 0.8333, 0.5269], ["C", 0.1667, 1.0, 0.5269], ["C", 0.3333, 0.3333, 0.5269], ["C", 0.5, 0.6667, 0.5269], ["C", 0.5, 0.1667, 0.5269], ["C", 0.6667, 0.5, 0.5269], ["C", 0.8333, 0.8333, 0.5269], ["C", 0.6667, 1.0, 0.5269], ["C", 0.8333, 0.3333, 0.5269], ["C", 0.0, 0.6667, 0.5269], ["C", 0.0, 0.1667, 0.5269], ["Si", 0.1667, 0.5, 0.4858], ["Si", 0.3333, 0.8333, 0.4858], ["Si", 0.1667, 1.0, 0.4858], ["Si", 0.3333, 0.3333, 0.4858], ["Si", 0.5, 0.6667, 0.4858], ["Si", 0.5, 0.1667, 0.4858], ["Si", 0.6667, 0.5, 0.4858], ["Si", 0.8333, 0.8333, 0.4858], ["Si", 0.6667, 1.0, 0.4858], ["Si", 0.8333, 0.3333, 0.4858], ["Si", 0.0, 0.6667, 0.4858], ["Si", 0.0, 0.1667, 0.4858], ["C", 0.1667, 0.6667, 0.4721], ["C", 0.3333, 0.0, 0.4721], ["C", 0.1667, 0.1667, 0.4721], ["C", 0.3333, 0.5, 0.4721], ["C", 0.5, 0.8333, 0.4721], ["C", 0.5, 0.3333, 0.4721], ["C", 0.6667, 0.6667, 0.4721], ["C", 0.8333, 0.0, 0.4721], ["C", 0.6667, 0.1667, 0.4721], ["C", 0.8333, 0.5, 0.4721], ["C", 0.0, 0.8333, 0.4721], ["C", 0.0, 0.3333, 0.4721], ["Si", 0.1667, 0.6667, 0.4311], ["Si", 0.3333, 0.0, 0.4311], ["Si", 0.1667, 0.1667, 0.4311], ["Si", 0.3333, 0.5, 0.4311], ["Si", 0.5, 0.8333, 0.4311], ["Si", 0.5, 0.3333, 0.4311], ["Si", 0.6667, 0.6667, 0.4311], ["Si", 0.8333, 0.0, 0.4311], ["Si", 0.6667, 0.1667, 0.4311], ["Si", 0.8333, 0.5, 0.4311], ["Si", 0.0, 0.8333, 0.4311], ["Si", 0.0, 0.3333, 0.4311], ["C", 1.0, 0.5, 0.4176], ["C", 0.1667, 0.8333, 0.4176], ["C", 0.0, 0.0, 0.4176], ["C", 0.1667, 0.3333, 0.4176], ["C", 0.3333, 0.6667, 0.4176], ["C", 0.3333, 0.1667, 0.4176], ["C", 0.5, 0.5, 0.4176], ["C", 0.6667, 0.8333, 0.4176], ["C", 0.5, 1.0, 0.4176], ["C", 0.6667, 0.3333, 0.4176], ["C", 0.8333, 0.6667, 0.4176], ["C", 0.8333, 0.1667, 0.4176], ["Si", 1.0, 0.5, 0.3764], ["Si", 0.1667, 0.8333, 0.3764], ["Si", 0.0, 0.0, 0.3764], ["Si", 0.1667, 0.3333, 0.3764], ["Si", 0.3333, 0.6667, 0.3764], ["Si", 0.3333, 0.1667, 0.3764], ["Si", 0.5, 0.5, 0.3764], ["Si", 0.6667, 0.8333, 0.3764], ["Si", 0.5, 1.0, 0.3764], ["Si", 0.6667, 0.3333, 0.3764], ["Si", 0.8333, 0.6667, 0.3764], ["Si", 0.8333, 0.1667, 0.3764], ["C", 0.1667, 0.6667, 0.3627], ["C", 0.3333, 0.0, 0.3627], ["C", 0.1667, 0.1667, 0.3627], ["C", 0.3333, 0.5, 0.3627], ["C", 0.5, 0.8333, 0.3627], ["C", 0.5, 0.3333, 0.3627], ["C", 0.6667, 0.6667, 0.3627], ["C", 0.8333, 0.0, 0.3627], ["C", 0.6667, 0.1667, 0.3627], ["C", 0.8333, 0.5, 0.3627], ["C", 0.0, 0.8333, 0.3627], ["C", 0.0, 0.3333, 0.3627], ["H", 0.1667, 0.6667, 0.3395], ["H", 0.3333, 0.0, 0.3395], ["H", 0.1667, 0.1667, 0.3395], ["H", 0.3333, 0.5, 0.3395], ["H", 0.5, 0.8333, 0.3395], ["H", 0.5, 0.3333, 0.3395], ["H", 0.6667, 0.6667, 0.3395], ["H", 0.8333, 0.0, 0.3395], ["H", 0.6667, 0.1667, 0.3395], ["H", 0.8333, 0.5, 0.3395], ["H", 0.0, 0.8333, 0.3395], ["H", 0.0, 0.3333, 0.3395], ["Si", 0.0065, 0.5062, 0.0014], ["Si", 0.177, 0.8387, 0.0023], ["Si", 0.0091, 0.0004, 0.0016], ["Si", 0.1627, 0.3333, 0.0007], ["Si", 0.3431, 0.6775, 0.9992], ["Si", 0.3377, 0.1825, 0.9967], ["Si", 0.5055, 0.5116, 0.998], ["Si", 0.6737, 0.8418, 0.0008], ["Si", 0.5057, 0.0102, 0.0014], ["Si", 0.6757, 0.3438, 0.0007], ["Si", 0.844, 0.6736, 0.0011], ["Si", 0.8361, 0.172, 0.996], ["C", 0.1748, 0.6707, 0.0142], ["C", 0.3381, 0.0125, 0.0134], ["C", 0.1718, 0.172, 0.0141], ["C", 0.3354, 0.5044, 0.0119], ["C", 0.5066, 0.8415, 0.0147], ["C", 0.5049, 0.3428, 0.0114], ["C", 0.6739, 0.6725, 0.0128], ["C", 0.8417, 0.0079, 0.0121], ["C", 0.6739, 0.1747, 0.0134], ["C", 0.8395, 0.5077, 0.0147], ["C", 0.0062, 0.8349, 0.015], ["C", 0.9995, 0.3362, 0.0134], ["Si", 0.1686, 0.6671, 0.055], ["Si", 0.3341, 0.0033, 0.0546], ["Si", 0.1682, 0.1675, 0.0549], ["Si", 0.3336, 0.5009, 0.054], ["Si", 0.5009, 0.8346, 0.055], ["Si", 0.4999, 0.3344, 0.0539], ["Si", 0.6676, 0.667, 0.0545], ["Si", 0.8346, 0.0023, 0.0541], ["Si", 0.6685, 0.1679, 0.0545], ["Si", 0.8341, 0.5013, 0.0554], ["Si", 0.0006, 0.8331, 0.0556], ["Si", 0.999, 0.333, 0.0545], ["C", 0.1667, 0.5, 0.0682], ["C", 0.3333, 0.8333, 0.0682], ["C", 0.1667, 1.0, 0.0682], ["C", 0.3333, 0.3333, 0.0682], ["C", 0.5, 0.6667, 0.0682], ["C", 0.5, 0.1667, 0.0682], ["C", 0.6667, 0.5, 0.0682], ["C", 0.8333, 0.8333, 0.0682], ["C", 0.6667, 1.0, 0.0682], ["C", 0.8333, 0.3333, 0.0682], ["C", 0.0, 0.6667, 0.0682], ["C", 0.0, 0.1667, 0.0682], ["Si", 0.1667, 0.5, 0.1094], ["Si", 0.3333, 0.8333, 0.1094], ["Si", 0.1667, 1.0, 0.1094], ["Si", 0.3333, 0.3333, 0.1094], ["Si", 0.5, 0.6667, 0.1094], ["Si", 0.5, 0.1667, 0.1094], ["Si", 0.6667, 0.5, 0.1094], ["Si", 0.8333, 0.8333, 0.1094], ["Si", 0.6667, 1.0, 0.1094], ["Si", 0.8333, 0.3333, 0.1094], ["Si", 0.0, 0.6667, 0.1094], ["Si", 0.0, 0.1667, 0.1094], ["C", 0.1667, 0.6667, 0.1231], ["C", 0.3333, 0.0, 0.1231], ["C", 0.1667, 0.1667, 0.1231], ["C", 0.3333, 0.5, 0.1231], ["C", 0.5, 0.8333, 0.1231], ["C", 0.5, 0.3333, 0.1231], ["C", 0.6667, 0.6667, 0.1231], ["C", 0.8333, 0.0, 0.1231], ["C", 0.6667, 0.1667, 0.1231], ["C", 0.8333, 0.5, 0.1231], ["C", 0.0, 0.8333, 0.1231], ["C", 0.0, 0.3333, 0.1231], ["Si", 0.1667, 0.6667, 0.1641], ["Si", 0.3333, 0.0, 0.1641], ["Si", 0.1667, 0.1667, 0.1641], ["Si", 0.3333, 0.5, 0.1641], ["Si", 0.5, 0.8333, 0.1641], ["Si", 0.5, 0.3333, 0.1641], ["Si", 0.6667, 0.6667, 0.1641], ["Si", 0.8333, 0.0, 0.1641], ["Si", 0.6667, 0.1667, 0.1641], ["Si", 0.8333, 0.5, 0.1641], ["Si", 0.0, 0.8333, 0.1641], ["Si", 0.0, 0.3333, 0.1641], ["C", 1.0, 0.5, 0.1776], ["C", 0.1667, 0.8333, 0.1776], ["C", 0.0, 0.0, 0.1776], ["C", 0.1667, 0.3333, 0.1776], ["C", 0.3333, 0.6667, 0.1776], ["C", 0.3333, 0.1667, 0.1776], ["C", 0.5, 0.5, 0.1776], ["C", 0.6667, 0.8333, 0.1776], ["C", 0.5, 1.0, 0.1776], ["C", 0.6667, 0.3333, 0.1776], ["C", 0.8333, 0.6667, 0.1776], ["C", 0.8333, 0.1667, 0.1776], ["Si", 1.0, 0.5, 0.2187], ["Si", 0.1667, 0.8333, 0.2187], ["Si", 0.0, 0.0, 0.2187], ["Si", 0.1667, 0.3333, 0.2187], ["Si", 0.3333, 0.6667, 0.2187], ["Si", 0.3333, 0.1667, 0.2187], ["Si", 0.5, 0.5, 0.2187], ["Si", 0.6667, 0.8333, 0.2187], ["Si", 0.5, 1.0, 0.2187], ["Si", 0.6667, 0.3333, 0.2187], ["Si", 0.8333, 0.6667, 0.2187], ["Si", 0.8333, 0.1667, 0.2187], ["C", 0.1667, 0.6667, 0.2324], ["C", 0.3333, 0.0, 0.2324], ["C", 0.1667, 0.1667, 0.2324], ["C", 0.3333, 0.5, 0.2324], ["C", 0.5, 0.8333, 0.2324], ["C", 0.5, 0.3333, 0.2324], ["C", 0.6667, 0.6667, 0.2324], ["C", 0.8333, 0.0, 0.2324], ["C", 0.6667, 0.1667, 0.2324], ["C", 0.8333, 0.5, 0.2324], ["C", 0.0, 0.8333, 0.2324], ["C", 0.0, 0.3333, 0.2324], ["H", 0.1667, 0.6667, 0.2557], ["H", 0.3333, 0.0, 0.2557], ["H", 0.1667, 0.1667, 0.2557], ["H", 0.3333, 0.5, 0.2557], ["H", 0.5, 0.8333, 0.2557], ["H", 0.5, 0.3333, 0.2557], ["H", 0.6667, 0.6667, 0.2557], ["H", 0.8333, 0.0, 0.2557], ["H", 0.6667, 0.1667, 0.2557], ["H", 0.8333, 0.5, 0.2557], ["H", 0.0, 0.8333, 0.2557], ["H", 0.0, 0.3333, 0.2557], ["N", 0.8965, 0.825, 0.7752], ["O", 0.5243, 0.1767, 0.6761], ["O", 0.8283, 0.8595, 0.9048], ["N", 0.6119, 0.6055, 0.7599], ["O", 0.3599, 0.909, 0.7158], ["Si", 0.9963, 0.9755, 0.8992], ["Si", 0.4202, 0.3905, 0.9373], ["O", 0.2135, 0.9854, 0.6829], ["N", 0.4332, 0.0032, 0.8125], ["Si", 0.8435, 0.3869, 0.7167], ["N", 0.4896, 0.5182, 0.6314], ["N", 0.0329, 0.1284, 0.9193], ["N", 0.997, 0.2453, 0.6757], ["Si", 0.5944, 0.0877, 0.7999], ["O", 0.1464, 0.9369, 0.7381], ["O", 0.6372, 0.4707, 0.6763], ["Si", 0.1796, 0.9789, 0.6483], ["N", 0.0411, 0.9889, 0.9653], ["N", 0.8279, 0.7623, 0.7208], ["O", 0.4035, 0.4149, 0.7291], ["O", 0.8851, 0.6778, 0.9626], ["N", 0.0891, 0.2274, 0.8279], ["Si", 0.2139, 0.8498, 0.895], ["Si", 0.8951, 0.1752, 0.9234], ["Si", 0.2362, 0.4073, 0.8218], ["Si", 0.7108, 0.7864, 0.7746], ["N", 0.5033, 0.5373, 0.9599], ["Si", 0.0548, 0.8494, 0.9491], ["O", 0.9947, 0.508, 0.966], ["N", 0.9645, 0.0394, 0.7226], ["O", 0.2979, 0.6518, 0.725], ["N", 0.697, 0.3539, 0.9634], ["N", 0.1909, 0.3396, 0.6318], ["Si", 0.1358, 0.0873, 0.8381], ["N", 0.1388, 0.3602, 0.727], ["O", 0.5163, 0.073, 0.8679], ["N", 0.8371, 0.2224, 0.7278], ["O", 0.7375, 0.9534, 0.6888], ["O", 0.6892, 0.8704, 0.8595], ["Si", 0.4442, 0.4408, 0.7643], ["O", 0.5622, 0.7614, 0.9144], ["N", 0.1586, 0.8194, 0.6323], ["N", 0.9737, 0.2038, 0.7743], ["O", 0.2939, 0.1076, 0.8488], ["N", 0.7923, 0.3203, 0.8703], ["Si", 0.6493, 0.1751, 0.9495], ["N", 0.5012, 0.0216, 0.9643], ["Si", 0.6903, 0.7434, 0.8398], ["Si", 0.4254, 0.5165, 0.8737], ["Si", 0.9817, 0.9005, 0.7412], ["O", 0.7891, 0.6477, 0.6322], ["O", 0.8409, 0.7421, 0.8325], ["Si", 0.3304, 0.5049, 0.6442], ["N", 0.6314, 0.1607, 0.7657], ["N", 0.1171, 0.5102, 0.7705], ["Si", 0.6425, 0.5843, 0.6522], ["N", 0.3737, 0.7136, 0.9619], ["Si", 0.2261, 0.646, 0.8595], ["O", 0.3494, 0.4135, 0.8451], ["Si", 0.2826, 0.382, 0.7047], ["Si", 0.5563, 0.254, 0.7497], ["Si", 0.9653, 0.7925, 0.8072], ["Si", 0.9761, 0.2057, 0.7129], ["Si", 0.9228, 0.3315, 0.6553], ["O", 0.6397, 0.7612, 0.8069], ["N", 0.8162, 0.3564, 0.6795], ["Si", 0.3766, 0.0065, 0.8457], ["N", 0.1894, 0.8351, 0.9651], ["Si", 0.6627, 0.3387, 0.6673], ["O", 0.4956, 0.3256, 0.7735], ["Si", 0.7844, 0.9083, 0.7187], ["Si", 0.1308, 0.3556, 0.7655], ["Si", 0.9306, 0.2151, 0.81], ["Si", 0.6218, 0.8367, 0.6661], ["Si", 0.8555, 0.502, 0.9499], ["O", 0.3306, 0.5068, 0.6798], ["N", 0.4032, 0.4213, 0.9041], ["O", 0.4128, 0.1596, 0.729], ["N", 0.7017, 0.415, 0.732], ["Si", 0.7833, 0.1221, 0.7617], ["N", 0.2001, 0.5555, 0.8266], ["O", 0.6119, 0.1973, 0.9171], ["N", 0.3281, 0.1264, 0.6319], ["N", 0.752, 0.0863, 0.8037], ["Si", 0.7214, 0.5876, 0.7349], ["O", 0.9729, 0.3438, 0.9141], ["Si", 0.1369, 0.1615, 0.9495], ["N", 0.3087, 0.6455, 0.6312], ["O", 0.3508, 0.6217, 0.8748], ["Si", 0.3532, 0.861, 0.9496], ["N", 0.0481, 0.0297, 0.6392], ["O", 0.0915, 0.9566, 0.8146], ["O", 0.0298, 0.0149, 0.8658], ["O", 0.1916, 0.6955, 0.6787], ["O", 0.5907, 0.6045, 0.8601], ["O", 0.075, 0.5708, 0.8788], ["O", 0.8744, 0.522, 0.9159], ["O", 0.6353, 0.6969, 0.6742], ["Si", 0.1109, 0.2014, 0.6568], ["O", 0.471, 0.8133, 0.678], ["Si", 0.3347, 0.7676, 0.6988], ["N", 0.8087, 0.1655, 0.958], ["Si", 0.5231, 0.7076, 0.9478], ["N", 0.6331, 0.3045, 0.6311], ["O", 0.2287, 0.2364, 0.6844], ["N", 0.2448, 0.8271, 0.8592], ["O", 0.1236, 0.2921, 0.9659], ["N", 0.3429, 0.8629, 0.9146], ["Si", 0.9233, 0.4326, 0.8916], ["Si", 0.2859, 0.0076, 0.7155], ["Si", 0.1296, 0.5464, 0.7349], ["O", 0.6587, 0.8606, 0.6319], ["O", 0.8399, 0.2046, 0.6304], ["O", 0.9345, 0.3733, 0.8133], ["N", 0.9913, 0.5455, 0.7208], ["N", 0.71, 0.9207, 0.7519], ["N", 0.7478, 0.0656, 0.9008], ["N", 0.0137, 0.4972, 0.635], ["Si", 0.6676, 0.1682, 0.8855], ["O", 0.0167, 0.6673, 0.8045], ["N", 0.292, 0.4038, 0.7845], ["Si", 0.4869, 0.139, 0.6418], ["O", 0.667, 0.828, 0.9656], ["Si", 0.164, 0.6655, 0.6447], ["Si", 0.6973, 0.8886, 0.8949], ["Si", 0.0607, 0.5373, 0.8036], ["N", 0.0849, 0.8837, 0.9121], ["N", 0.3238, 0.2257, 0.9569], ["O", 0.498, 0.0032, 0.629]]}, "structure_after_r2scan": {"lattice_angstrom": [[9.228, 5.328, 0.0], [-9.228, 5.328, 0.0], [0.0, 0.0, 46.044]], "sites_fractional": [["Si", 0.9966, 0.4925, 0.5965], ["Si", 0.1619, 0.8269, 0.5944], ["Si", 0.0035, 0.0023, 0.5993], ["Si", 0.1668, 0.3293, 0.5944], ["Si", 0.3276, 0.6609, 0.5942], ["Si", 0.3281, 0.1579, 0.5946], ["Si", 0.4952, 0.4985, 0.5941], ["Si", 0.6623, 0.8357, 0.5966], ["Si", 0.4961, 0.9947, 0.5932], ["Si", 0.6605, 0.3283, 0.5949], ["Si", 0.8233, 0.6613, 0.5965], ["Si", 0.8311, 0.1703, 0.5951], ["C", 0.1608, 0.6613, 0.5812], ["C", 0.329, 0.9936, 0.58], ["C", 0.1637, 0.1618, 0.5817], ["C", 0.3301, 0.4969, 0.5803], ["C", 0.4963, 0.8291, 0.5815], ["C", 0.4949, 0.3299, 0.5815], ["C", 0.6633, 0.6681, 0.5818], ["C", 0.834, 0.001, 0.5845], ["C", 0.6635, 0.1635, 0.5806], ["C", 0.8303, 0.4972, 0.5831], ["C", 0.9939, 0.8311, 0.5839], ["C", 0.9997, 0.3311, 0.5812], ["Si", 0.1653, 0.6654, 0.5404], ["Si", 0.3325, 0.9987, 0.5399], ["Si", 0.1658, 0.1653, 0.5407], ["Si", 0.3327, 0.4993, 0.54], ["Si", 0.4994, 0.8323, 0.5404], ["Si", 0.4986, 0.3324, 0.5405], ["Si", 0.6662, 0.6675, 0.5407], ["Si", 0.8343, 0.0002, 0.5417], ["Si", 0.6663, 0.1663, 0.5402], ["Si", 0.833, 0.4995, 0.5412], ["Si", 0.9984, 0.8335, 0.5415], ["Si", 0.0001, 0.3333, 0.5405], ["C", 0.1667, 0.5, 0.5269], ["C", 0.3333, 0.8333, 0.5269], ["C", 0.1667, 1.0, 0.5269], ["C", 0.3333, 0.3333, 0.5269], ["C", 0.5, 0.6667, 0.5269], ["C", 0.5, 0.1667, 0.5269], ["C", 0.6667, 0.5, 0.5269], ["C", 0.8333, 0.8333, 0.5269], ["C", 0.6667, 1.0, 0.5269], ["C", 0.8333, 0.3333, 0.5269], ["C", 0.0, 0.6667, 0.5269], ["C", 0.0, 0.1667, 0.5269], ["Si", 0.1667, 0.5, 0.4858], ["Si", 0.3333, 0.8333, 0.4858], ["Si", 0.1667, 1.0, 0.4858], ["Si", 0.3333, 0.3333, 0.4858], ["Si", 0.5, 0.6667, 0.4858], ["Si", 0.5, 0.1667, 0.4858], ["Si", 0.6667, 0.5, 0.4858], ["Si", 0.8333, 0.8333, 0.4858], ["Si", 0.6667, 1.0, 0.4858], ["Si", 0.8333, 0.3333, 0.4858], ["Si", 0.0, 0.6667, 0.4858], ["Si", 0.0, 0.1667, 0.4858], ["C", 0.1667, 0.6667, 0.4721], ["C", 0.3333, 0.0, 0.4721], ["C", 0.1667, 0.1667, 0.4721], ["C", 0.3333, 0.5, 0.4721], ["C", 0.5, 0.8333, 0.4721], ["C", 0.5, 0.3333, 0.4721], ["C", 0.6667, 0.6667, 0.4721], ["C", 0.8333, 0.0, 0.4721], ["C", 0.6667, 0.1667, 0.4721], ["C", 0.8333, 0.5, 0.4721], ["C", 0.0, 0.8333, 0.4721], ["C", 0.0, 0.3333, 0.4721], ["Si", 0.1667, 0.6667, 0.4311], ["Si", 0.3333, 0.0, 0.4311], ["Si", 0.1667, 0.1667, 0.4311], ["Si", 0.3333, 0.5, 0.4311], ["Si", 0.5, 0.8333, 0.4311], ["Si", 0.5, 0.3333, 0.4311], ["Si", 0.6667, 0.6667, 0.4311], ["Si", 0.8333, 0.0, 0.4311], ["Si", 0.6667, 0.1667, 0.4311], ["Si", 0.8333, 0.5, 0.4311], ["Si", 0.0, 0.8333, 0.4311], ["Si", 0.0, 0.3333, 0.4311], ["C", 1.0, 0.5, 0.4176], ["C", 0.1667, 0.8333, 0.4176], ["C", 0.0, 0.0, 0.4176], ["C", 0.1667, 0.3333, 0.4176], ["C", 0.3333, 0.6667, 0.4176], ["C", 0.3333, 0.1667, 0.4176], ["C", 0.5, 0.5, 0.4176], ["C", 0.6667, 0.8333, 0.4176], ["C", 0.5, 1.0, 0.4176], ["C", 0.6667, 0.3333, 0.4176], ["C", 0.8333, 0.6667, 0.4176], ["C", 0.8333, 0.1667, 0.4176], ["Si", 1.0, 0.5, 0.3764], ["Si", 0.1667, 0.8333, 0.3764], ["Si", 0.0, 0.0, 0.3764], ["Si", 0.1667, 0.3333, 0.3764], ["Si", 0.3333, 0.6667, 0.3764], ["Si", 0.3333, 0.1667, 0.3764], ["Si", 0.5, 0.5, 0.3764], ["Si", 0.6667, 0.8333, 0.3764], ["Si", 0.5, 1.0, 0.3764], ["Si", 0.6667, 0.3333, 0.3764], ["Si", 0.8333, 0.6667, 0.3764], ["Si", 0.8333, 0.1667, 0.3764], ["C", 0.1667, 0.6667, 0.3627], ["C", 0.3333, 0.0, 0.3627], ["C", 0.1667, 0.1667, 0.3627], ["C", 0.3333, 0.5, 0.3627], ["C", 0.5, 0.8333, 0.3627], ["C", 0.5, 0.3333, 0.3627], ["C", 0.6667, 0.6667, 0.3627], ["C", 0.8333, 0.0, 0.3627], ["C", 0.6667, 0.1667, 0.3627], ["C", 0.8333, 0.5, 0.3627], ["C", 0.0, 0.8333, 0.3627], ["C", 0.0, 0.3333, 0.3627], ["H", 0.1667, 0.6667, 0.3395], ["H", 0.3333, 0.0, 0.3395], ["H", 0.1667, 0.1667, 0.3395], ["H", 0.3333, 0.5, 0.3395], ["H", 0.5, 0.8333, 0.3395], ["H", 0.5, 0.3333, 0.3395], ["H", 0.6667, 0.6667, 0.3395], ["H", 0.8333, 0.0, 0.3395], ["H", 0.6667, 0.1667, 0.3395], ["H", 0.8333, 0.5, 0.3395], ["H", 0.0, 0.8333, 0.3395], ["H", 0.0, 0.3333, 0.3395], ["Si", 0.0048, 0.5032, 0.0012], ["Si", 0.175, 0.8357, 0.0021], ["Si", 0.0069, 0.997, 0.0014], ["Si", 0.1604, 0.3292, 0.0004], ["Si", 0.341, 0.674, 0.9992], ["Si", 0.3353, 0.1785, 0.9967], ["Si", 0.5031, 0.508, 0.998], ["Si", 0.6713, 0.8382, 0.0006], ["Si", 0.5034, 0.0064, 0.0012], ["Si", 0.6732, 0.3398, 0.0004], ["Si", 0.8417, 0.6703, 0.0011], ["Si", 0.8342, 0.1684, 0.9958], ["C", 0.1727, 0.6679, 0.0142], ["C", 0.3363, 0.0091, 0.0135], ["C", 0.1698, 0.1688, 0.0142], ["C", 0.3331, 0.5008, 0.0119], ["C", 0.5052, 0.8387, 0.0147], ["C", 0.5034, 0.3398, 0.0115], ["C", 0.6721, 0.6697, 0.0129], ["C", 0.8398, 0.0045, 0.012], ["C", 0.6718, 0.1714, 0.0134], ["C", 0.8376, 0.5045, 0.0146], ["C", 0.0043, 0.8319, 0.015], ["C", 0.9982, 0.3337, 0.0132], ["Si", 0.1682, 0.6664, 0.0549], ["Si", 0.3337, 0.0027, 0.0545], ["Si", 0.1678, 0.1668, 0.0548], ["Si", 0.3329, 0.5, 0.0539], ["Si", 0.5007, 0.8343, 0.0549], ["Si", 0.4995, 0.3338, 0.0538], ["Si", 0.6675, 0.6665, 0.0544], ["Si", 0.8343, 0.0017, 0.054], ["Si", 0.6681, 0.1672, 0.0543], ["Si", 0.8337, 0.5008, 0.0552], ["Si", 0.0003, 0.8325, 0.0555], ["Si", 0.9988, 0.3326, 0.0543], ["C", 0.1667, 0.5, 0.0682], ["C", 0.3333, 0.8333, 0.0682], ["C", 0.1667, 1.0, 0.0682], ["C", 0.3333, 0.3333, 0.0682], ["C", 0.5, 0.6667, 0.0682], ["C", 0.5, 0.1667, 0.0682], ["C", 0.6667, 0.5, 0.0682], ["C", 0.8333, 0.8333, 0.0682], ["C", 0.6667, 1.0, 0.0682], ["C", 0.8333, 0.3333, 0.0682], ["C", 0.0, 0.6667, 0.0682], ["C", 0.0, 0.1667, 0.0682], ["Si", 0.1667, 0.5, 0.1094], ["Si", 0.3333, 0.8333, 0.1094], ["Si", 0.1667, 1.0, 0.1094], ["Si", 0.3333, 0.3333, 0.1094], ["Si", 0.5, 0.6667, 0.1094], ["Si", 0.5, 0.1667, 0.1094], ["Si", 0.6667, 0.5, 0.1094], ["Si", 0.8333, 0.8333, 0.1094], ["Si", 0.6667, 1.0, 0.1094], ["Si", 0.8333, 0.3333, 0.1094], ["Si", 0.0, 0.6667, 0.1094], ["Si", 0.0, 0.1667, 0.1094], ["C", 0.1667, 0.6667, 0.1231], ["C", 0.3333, 0.0, 0.1231], ["C", 0.1667, 0.1667, 0.1231], ["C", 0.3333, 0.5, 0.1231], ["C", 0.5, 0.8333, 0.1231], ["C", 0.5, 0.3333, 0.1231], ["C", 0.6667, 0.6667, 0.1231], ["C", 0.8333, 0.0, 0.1231], ["C", 0.6667, 0.1667, 0.1231], ["C", 0.8333, 0.5, 0.1231], ["C", 0.0, 0.8333, 0.1231], ["C", 0.0, 0.3333, 0.1231], ["Si", 0.1667, 0.6667, 0.1641], ["Si", 0.3333, 0.0, 0.1641], ["Si", 0.1667, 0.1667, 0.1641], ["Si", 0.3333, 0.5, 0.1641], ["Si", 0.5, 0.8333, 0.1641], ["Si", 0.5, 0.3333, 0.1641], ["Si", 0.6667, 0.6667, 0.1641], ["Si", 0.8333, 0.0, 0.1641], ["Si", 0.6667, 0.1667, 0.1641], ["Si", 0.8333, 0.5, 0.1641], ["Si", 0.0, 0.8333, 0.1641], ["Si", 0.0, 0.3333, 0.1641], ["C", 1.0, 0.5, 0.1776], ["C", 0.1667, 0.8333, 0.1776], ["C", 0.0, 0.0, 0.1776], ["C", 0.1667, 0.3333, 0.1776], ["C", 0.3333, 0.6667, 0.1776], ["C", 0.3333, 0.1667, 0.1776], ["C", 0.5, 0.5, 0.1776], ["C", 0.6667, 0.8333, 0.1776], ["C", 0.5, 1.0, 0.1776], ["C", 0.6667, 0.3333, 0.1776], ["C", 0.8333, 0.6667, 0.1776], ["C", 0.8333, 0.1667, 0.1776], ["Si", 1.0, 0.5, 0.2187], ["Si", 0.1667, 0.8333, 0.2187], ["Si", 0.0, 0.0, 0.2187], ["Si", 0.1667, 0.3333, 0.2187], ["Si", 0.3333, 0.6667, 0.2187], ["Si", 0.3333, 0.1667, 0.2187], ["Si", 0.5, 0.5, 0.2187], ["Si", 0.6667, 0.8333, 0.2187], ["Si", 0.5, 1.0, 0.2187], ["Si", 0.6667, 0.3333, 0.2187], ["Si", 0.8333, 0.6667, 0.2187], ["Si", 0.8333, 0.1667, 0.2187], ["C", 0.1667, 0.6667, 0.2324], ["C", 0.3333, 0.0, 0.2324], ["C", 0.1667, 0.1667, 0.2324], ["C", 0.3333, 0.5, 0.2324], ["C", 0.5, 0.8333, 0.2324], ["C", 0.5, 0.3333, 0.2324], ["C", 0.6667, 0.6667, 0.2324], ["C", 0.8333, 0.0, 0.2324], ["C", 0.6667, 0.1667, 0.2324], ["C", 0.8333, 0.5, 0.2324], ["C", 0.0, 0.8333, 0.2324], ["C", 0.0, 0.3333, 0.2324], ["H", 0.1667, 0.6667, 0.2557], ["H", 0.3333, 0.0, 0.2557], ["H", 0.1667, 0.1667, 0.2557], ["H", 0.3333, 0.5, 0.2557], ["H", 0.5, 0.8333, 0.2557], ["H", 0.5, 0.3333, 0.2557], ["H", 0.6667, 0.6667, 0.2557], ["H", 0.8333, 0.0, 0.2557], ["H", 0.6667, 0.1667, 0.2557], ["H", 0.8333, 0.5, 0.2557], ["H", 0.0, 0.8333, 0.2557], ["H", 0.0, 0.3333, 0.2557], ["N", 0.8889, 0.8075, 0.775], ["O", 0.5213, 0.1738, 0.6763], ["O", 0.8233, 0.8507, 0.9058], ["N", 0.6044, 0.5915, 0.7595], ["O", 0.356, 0.8986, 0.7153], ["Si", 0.9913, 0.9645, 0.8992], ["Si", 0.4183, 0.3842, 0.9376], ["O", 0.2112, 0.9771, 0.6827], ["N", 0.4245, 0.993, 0.8119], ["Si", 0.8369, 0.3732, 0.7172], ["N", 0.4875, 0.5142, 0.6314], ["N", 0.0301, 0.1203, 0.9188], ["N", 0.9918, 0.2352, 0.6753], ["Si", 0.5853, 0.07, 0.7993], ["O", 0.138, 0.9202, 0.7375], ["O", 0.6394, 0.4682, 0.6762], ["Si", 0.1762, 0.9726, 0.6483], ["N", 0.0399, 0.9835, 0.9651], ["N", 0.8202, 0.749, 0.7207], ["O", 0.3965, 0.4003, 0.7291], ["O", 0.882, 0.6723, 0.9626], ["N", 0.0814, 0.2096, 0.8276], ["Si", 0.2057, 0.833, 0.8946], ["Si", 0.8907, 0.1659, 0.923], ["Si", 0.2278, 0.3899, 0.822], ["Si", 0.704, 0.7714, 0.7745], ["N", 0.5006, 0.5322, 0.9599], ["Si", 0.052, 0.8433, 0.9489], ["O", 0.9921, 0.5042, 0.9659], ["N", 0.958, 0.0255, 0.722], ["O", 0.2893, 0.6392, 0.7252], ["N", 0.695, 0.3487, 0.9631], ["N", 0.189, 0.3337, 0.6317], ["Si", 0.1275, 0.0707, 0.8381], ["N", 0.1316, 0.3473, 0.7268], ["O", 0.513, 0.0624, 0.8673], ["N", 0.8306, 0.2087, 0.7275], ["O", 0.7293, 0.9446, 0.6892], ["O", 0.6849, 0.8551, 0.8597], ["Si", 0.4375, 0.4266, 0.7645], ["O", 0.5569, 0.7523, 0.9143], ["N", 0.1564, 0.8135, 0.6322], ["N", 0.9662, 0.1872, 0.774], ["O", 0.2848, 0.0909, 0.8492], ["N", 0.7889, 0.3122, 0.8702], ["Si", 0.6459, 0.1692, 0.9491], ["N", 0.4972, 0.0171, 0.964], ["Si", 0.6848, 0.7282, 0.8398], ["Si", 0.4193, 0.5025, 0.8735], ["Si", 0.9734, 0.885, 0.741], ["O", 0.7862, 0.6438, 0.6319], ["O", 0.8346, 0.7267, 0.8325], ["Si", 0.3273, 0.4983, 0.6445], ["N", 0.6235, 0.145, 0.7653], ["N", 0.1082, 0.4929, 0.7706], ["Si", 0.6404, 0.5793, 0.6522], ["N", 0.3711, 0.7093, 0.962], ["Si", 0.2214, 0.6328, 0.8591], ["O", 0.3408, 0.3969, 0.8454], ["Si", 0.2769, 0.3707, 0.7049], ["Si", 0.549, 0.2397, 0.7497], ["Si", 0.9581, 0.7762, 0.807], ["Si", 0.9689, 0.1915, 0.7125], ["Si", 0.9196, 0.3239, 0.6553], ["O", 0.634, 0.7461, 0.807], ["N", 0.813, 0.3468, 0.6795], ["Si", 0.3714, 0.994, 0.8455], ["N", 0.1867, 0.8306, 0.965], ["Si", 0.662, 0.3342, 0.6675], ["O", 0.4895, 0.3117, 0.7735], ["Si", 0.7771, 0.8949, 0.7187], ["Si", 0.1234, 0.3391, 0.7655], ["Si", 0.9226, 0.1973, 0.8097], ["Si", 0.6162, 0.8296, 0.6662], ["Si", 0.8528, 0.4968, 0.9497], ["O", 0.3257, 0.4966, 0.6801], ["N", 0.401, 0.4106, 0.9043], ["O", 0.4032, 0.146, 0.7292], ["N", 0.6927, 0.3987, 0.7317], ["Si", 0.7758, 0.1073, 0.7614], ["N", 0.1913, 0.538, 0.8268], ["O", 0.6087, 0.1885, 0.9167], ["N", 0.3245, 0.1206, 0.6318], ["N", 0.7436, 0.0716, 0.8034], ["Si", 0.7153, 0.5735, 0.7348], ["O", 0.9693, 0.3351, 0.914], ["Si", 0.134, 0.1552, 0.9491], ["N", 0.3032, 0.6374, 0.6312], ["O", 0.3452, 0.6075, 0.8746], ["Si", 0.3497, 0.8556, 0.9493], ["N", 0.0464, 0.0244, 0.6385], ["O", 0.0837, 0.9404, 0.8145], ["O", 0.0192, 0.9971, 0.8655], ["O", 0.1846, 0.6845, 0.6789], ["O", 0.5835, 0.5886, 0.8597], ["O", 0.0725, 0.5635, 0.8794], ["O", 0.8724, 0.5152, 0.9158], ["O", 0.6314, 0.6909, 0.674], ["Si", 0.1075, 0.1945, 0.6567], ["O", 0.4622, 0.7994, 0.6777], ["Si", 0.3278, 0.7549, 0.6991], ["N", 0.8047, 0.1589, 0.9578], ["Si", 0.5192, 0.7012, 0.9477], ["N", 0.6298, 0.3007, 0.6312], ["O", 0.2241, 0.2273, 0.6841], ["N", 0.2427, 0.8142, 0.859], ["O", 0.1183, 0.2836, 0.9659], ["N", 0.3371, 0.8531, 0.9143], ["Si", 0.9192, 0.4239, 0.8916], ["Si", 0.279, 0.9943, 0.7157], ["Si", 0.1209, 0.5313, 0.7351], ["O", 0.6555, 0.8567, 0.632], ["O", 0.8373, 0.2003, 0.6299], ["O", 0.9276, 0.3555, 0.813], ["N", 0.9832, 0.5335, 0.7213], ["N", 0.7041, 0.9068, 0.7518], ["N", 0.7447, 0.0564, 0.9002], ["N", 0.01, 0.491, 0.6349], ["Si", 0.6639, 0.1595, 0.8849], ["O", 0.0086, 0.6502, 0.8047], ["N", 0.2843, 0.3879, 0.7846], ["Si", 0.4837, 0.1363, 0.6422], ["O", 0.6631, 0.8223, 0.9654], ["Si", 0.1595, 0.6587, 0.6448], ["Si", 0.6929, 0.8784, 0.8949], ["Si", 0.0527, 0.5203, 0.8037], ["N", 0.0799, 0.8728, 0.9119], ["N", 0.3209, 0.2209, 0.9573], ["O", 0.4963, 0.0015, 0.6291]]}, "definitions": "The barrier for holes is the channel's valence edge less the insulator's, and that for electrons is the insulator's conduction edge less the channel's. By our own rule, the glass's valence edge passes over one filled level for every 20 anions, which in oxides usually puts it 0.2 to 0.7 eV under the highest, and with nitrogen can put it further. Its conduction edge passes over up to as many empty levels that are spread over fewer than ten atoms.", "run_times": ["r²SCAN and HSE06 on the channel's crystal (8 atoms): 8 s on 16 vCPUs (Intel Xeon).", "melt, quench and vibrations of the glass with PET-MAD, 6 runs (125 atoms): 1,807 to 3,124 s each on 4 vCPUs (AMD EPYC).", "r²SCAN relaxation of the glass in the DFT code, 5 runs (125 atoms): 89 to 434 s each on 16 vCPUs (AMD EPYC).", "levels of the glass in the DFT code, once with HSE06 and twice with dielectric-dependent PBE0, 5 runs (125 atoms): 281 to 481 s each on 16 vCPUs (AMD EPYC, Intel Xeon).", "r²SCAN relaxation of the glass in the DFT code, with no result: 279 s on 16 vCPUs (AMD EPYC).", "melt and quench of the insulator on the channel with PET-MAD, 10 runs (297 atoms): 744 to 2,793 s each on 16 vCPUs (AMD EPYC, Intel Xeon).", "r²SCAN relaxation of the stack in the DFT code, 10 runs (393 atoms): 163 to 406 s each on 16 vCPUs (AMD EPYC, Intel Xeon)."]}